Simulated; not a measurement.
{"formula": "Co5Ga4Al", "space_group": "P4/mmm", "property": "orbital make-up of the electronic states", "method": {"name": "r²SCAN, with Löwdin's projections of the states", "program": "our DFT code", "known_error": "In our tests on 61 crystals, our DFT code and VASP agreed within 0.05 eV on a centre and 1 point on a share nine times in ten, but another choice of orbitals often changes a share by 10 to 60% of itself, and typically moves a centre by 0.1 eV, or by 0.3 for an early metal's d and 0.7 for a metal's p."}, "notes": ["Our DFT code projects the states on free atoms' orbitals, made orthogonal by Löwdin's method, and our own script averages over energy, so counts and shares are approximate.", "A shell's centre is the mean energy of the middle 80% of its filled states, over all its element's atoms, and its marks are the means around their 10% and 90% points. Its count includes its share of the bonds, so a formally empty shell has one too.", "Energies are from the Fermi level, and states are counted down to −12 eV, or −17 for Ga 4s, Ga 4p and Al 3p. A shell may have gaps between its marks, so its centre is a mean and needn't be a level. Weight in a distant band can pull a mark far out, and the centre too.", "Densities of states are of both spins, and are converged to about 5%, except beside narrow peaks and in dips. Those at the Fermi level are averaged over about 0.1 eV, so beside a steep edge they take in its tail.", "The rest of the states lies in shells that aren't named, such as most elements' outer s, or in no orbital, as between the atoms. Most metals' empty p shells aren't projected on, so their neighbours' counts and shares take in part of that weight.", "The remaining notes are on the crystal's structure and ground state.", "r²SCAN can give a metal moments that are too large, or that the real one lacks, and can choose the wrong order."], "values": {"filled_shells": {"Co 3d": {"electrons_per_atom": 8.0, "centre_eV": -1.81, "lower_mark_eV": -3.9, "upper_mark_eV": -0.7}, "Ga 4s": {"electrons_per_atom": 1.0, "centre_eV": -7.8, "lower_mark_eV": -10.9, "upper_mark_eV": -4.5}, "Ga 4p": {"electrons_per_atom": 2.4, "centre_eV": -4.62, "lower_mark_eV": -9.2, "upper_mark_eV": -1.6}, "Al 3p": {"electrons_per_atom": 2.3, "centre_eV": -4.39, "lower_mark_eV": -8.6, "upper_mark_eV": -1.5}}, "states_at_the_fermi_level_per_eV_per_atom": 0.31, "mean_states_per_eV_per_atom_in_ranges_from_the_fermi_level": {"−1.5 to 0 eV": 1.33, "−0.3 to 0 eV": 0.36, "0 to 0.3 eV": 0.26, "0 to 1.5 eV": 0.44}, "shares_at_the_fermi_level_percent": {"Co 3d": 73, "Ga 4p": 14, "Al 3p": 4, "Ga 4s": 1, "the rest": 8}, "states_at_the_fermi_level_per_eV_per_atom_of_its_element": {"Co 3d": 0.45, "Ga 4s": 0.01, "Ga 4p": 0.11, "Al 3p": 0.11}}, "structure": {"cell": {"a": 2.877, "c": 13.994}, "sites": [["Co", "1a", 0, 0, 0], ["Co", "2g", 0, 0, 0.2005], ["Co", "2g", 0, 0, 0.4001], ["Ga", "2h", 0.5, 0.5, 0.1003], ["Ga", "2h", 0.5, 0.5, 0.3012], ["Al", "1d", 0.5, 0.5, 0.5]], "relaxed_in": "r²SCAN", "starting_structure": "a calculated one from the Alexandria database"}, "ground_state": {"method": "r²SCAN", "program": "our DFT code", "energy_above_hull_meV_per_atom": 0, "magnetic_order": "antiferromagnetic"}, "notes_on_the_results": {"notes": ["Within 1.5 eV of the Fermi level the density of states, per eV and atom and averaged over about 0.1 eV, is highest (2.35) at −1.35 eV. It stays above half of that from −1.83 to −0.68 eV. Within 1.5 eV of the Fermi level it is lowest (0.24) at +0.30 eV."]}, "run_times": {"this_property": ["Our DFT code, r²SCAN single point with density of states (20 atoms, 432 k-points, 1,587-point k-mesh for the density of states, spin-polarised): 68 s on 16 vCPUs (AMD EPYC)."]}}